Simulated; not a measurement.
{"material": "amorphous Ti₆₇Si₃₃ oxide", "family": "optical oxide films and glasses", "design": {"base": "Ti", "second": "Si", "second_percent": 33, "third": null, "third_percent": 0, "fourth": null, "fourth_percent": 0}, "nominal_atomic_percent": {"O": 66.67, "Si": 11.0, "Ti": 22.33}, "method": "One cell of this glass, which learned potentials quenched from the melt and DFT then relaxed. One cell's values scatter about the glass's. Springs kept the hot anions from pairing. So fast a quench leaves more disorder than a real glass has, and the composition may really crystallise or unmix. VASP then calculated the cells in r²SCAN+rVV10 at one k-point, without spin. A cell counts as relaxed if no force is over 0.15 eV/Å. A learned potential proposes how the ions follow a strain or a field, and directions in which it slides are pinned. That can leave one cell's modulus a fifth too high. The moduli are Voigt's averages, an upper bound. Neighbours are counted within 1.32 times the cation's usual distance to its three nearest anions, and their means are over the cations. The mean bond length averages each kind of bond's median. The formation energy is from the elements' crystals and molecules, whose runs had their own cutoff and k-meshes, with no correction. The electrons' responses are plain r²SCAN's. The spectrum is of independent electrons on a finer mesh, with the empty bands raised by HSE06's shift. Tauc's line is fitted where α is 30,000 to 200,000 per cm, and no gap is given where it ends well below the cells' lowest transitions. The index is at 633 nm, from ε∞ in a finite field, with that spectrum's dispersion.", "check_against_measurements": {"summary": "Against measurements on dense films and bulk glasses of oxides and oxynitrides, this method's mean error, and its root-mean-square error in a change, were: density 1% low and 5% (45 cases); Young's modulus 18% low and 21% (29 cases); index 1% high and 3% (34 cases); dielectric constant κ 3% low and 37% (76 cases); Tauc gap 13% low and 23% (31 cases, and 1 with no value). Over amorphous materials of all sorts, they were 1% high and 2% for 50 bond lengths, and 1% high and 13% for 53 coordination numbers. No formation energy or thermal conductivity was compared.", "properties": {"density": {"bar": "met", "least_change_taken_as_resolved": "12%"}, "Young's modulus": {"bar": "missed, with an error in a change of 21% (23% among films), against a bar of 11% and 64% for predicting no change", "least_change_taken_as_resolved": "26%"}, "refractive index": {"bar": "missed, with an error in a change of 4.1% among films, against a bar of 3.5% and 19% for predicting no change", "least_change_taken_as_resolved": "7%"}, "dielectric constant κ": {"bar": "missed, with an error in a change of 37% (45% among films), against a bar of 15% and 90% for predicting no change", "least_change_taken_as_resolved": "57%"}, "Tauc gap": {"bar": "missed, with an error in a change of 23%, against a bar of 9% and 39% for predicting no change", "least_change_taken_as_resolved": "26%"}, "mean bond length": {"bar": "missed, with an error in a change of 2.7% among films, against a bar of 2% and 22% for predicting no change", "least_change_taken_as_resolved": "4%"}, "mean coordination number": {"bar": "missed, with an error in a change of 13% (15% among films), against a bar of 10% and 69% for predicting no change", "least_change_taken_as_resolved": "17%"}}}, "atoms_in_the_cell": {"O": 66, "Si": 11, "Ti": 22}, "density_g_per_cm3": 3.266, "youngs_modulus_gpa": 86.95, "mean_coordination": 4.788, "mean_bond_length_angstrom": 1.835, "formation_energy_ev_per_atom": -3.158, "static_dielectric_constant": 15.039, "refractive_index": 2.051, "tauc_gap_ev": 4.275, "bulk_modulus_gpa": 59.981, "shear_modulus_gpa": 34.548, "electronic_dielectric_constant": 4.011, "hse06_gap_between_levels_at_gamma_ev": 4.152, "failures": [], "structure_from_the_learned_potential": {"cubic_cell_side_angstrom": 10.692, "positions_angstrom": {"O": [[9.609, 8.726, 1.975], [3.587, 1.101, 10.601], [1.738, 7.24, 5.235], [3.02, 9.43, 1.166], [7.4, 10.064, 6.103], [1.819, 3.375, 7.098], [9.478, 0.82, 2.05], [5.197, 9.738, 10.496], [6.085, 6.981, 4.408], [10.237, 3.59, 5.789], [1.903, 8.865, 7.128], [10.378, 10.045, 9.88], [1.5, 7.843, 2.541], [4.115, 7.822, 5.959], [5.342, 9.554, 4.418], [6.191, 3.736, 9.686], [3.206, 2.586, 4.006], [4.921, 5.081, 8.027], [3.607, 4.209, 10.084], [2.086, 5.823, 0.736], [2.568, 6.282, 7.62], [5.948, 0.657, 8.218], [3.986, 2.504, 8.339], [6.211, 1.388, 5.684], [4.617, 3.114, 6.135], [0.962, 1.173, 5.166], [8.037, 9.986, 3.555], [7.702, 9.987, 0.848], [0.675, 5.086, 9.062], [8.601, 5.178, 8.283], [10.16, 3.41, 2.84], [2.742, 9.944, 3.772], [7.712, 7.451, 6.523], [7.184, 9.001, 8.883], [10.461, 6.087, 6.59], [9.457, 0.332, 6.842], [3.988, 7.784, 3.163], [5.305, 4.29, 3.89], [3.385, 0.271, 6.756], [10.082, 2.67, 8.048], [1.373, 1.038, 2.375], [6.626, 6.346, 9.273], [6.668, 5.085, 6.218], [6.147, 1.28, 2.959], [1.612, 3.237, 1.167], [10.312, 5.999, 1.485], [5.059, 5.544, 1.199], [0.992, 7.798, 9.625], [9.124, 7.583, 10.072], [10.38, 2.022, 10.569], [9.645, 8.452, 7.877], [2.916, 9.806, 9.199], [3.284, 5.01, 5.467], [1.128, 0.697, 7.989], [6.997, 3.638, 1.876], [8.272, 5.734, 4.33], [4.545, 2.92, 1.438], [10.001, 8.254, 5.09], [3.782, 6.934, 9.795], [7.283, 2.894, 7.219], [8.229, 0.858, 9.059], [7.482, 6.526, 1.777], [7.906, 3.123, 4.458], [0.127, 5.778, 4.014], [2.812, 4.952, 2.989], [6.227, 1.534, 0.278]], "Si": [[0.174, 6.869, 5.242], [3.655, 4.137, 4.164], [2.814, 8.804, 2.637], [8.753, 10.105, 2.095], [4.832, 8.027, 4.522], [10.291, 8.549, 9.38], [7.25, 6.371, 5.393], [6.056, 2.304, 1.721], [2.626, 7.517, 6.545], [3.649, 10.181, 10.579], [2.315, 10.278, 7.79]], "Ti": [[6.844, 4.476, 8.204], [1.213, 6.109, 2.388], [2.216, 1.01, 3.902], [4.957, 5.685, 9.943], [0.071, 2.105, 1.682], [6.777, 10.483, 10.087], [7.643, 0.99, 7.273], [7.832, 7.455, 8.495], [6.451, 3.351, 5.383], [9.059, 9.278, 6.28], [6.322, 5.252, 2.389], [1.955, 6.312, 9.565], [4.636, 2.511, 10.081], [9.493, 4.203, 4.268], [9.044, 7.187, 1.239], [3.479, 4.309, 7.145], [10.123, 1.073, 9.149], [6.603, 0.077, 4.318], [3.031, 4.153, 1.212], [10.261, 4.634, 7.722], [0.607, 2.155, 6.662], [4.728, 1.427, 7.063]]}}, "structure_relaxed_by_dft": {"cubic_cell_side_angstrom": 10.712, "positions_angstrom": {"O": [[9.604, 8.728, 1.984], [3.616, 1.109, 10.623], [1.743, 7.264, 5.252], [3.056, 9.457, 1.193], [7.397, 10.095, 6.143], [1.842, 3.357, 7.078], [9.518, 0.809, 2.077], [5.214, 9.759, 10.496], [6.108, 6.996, 4.429], [10.253, 3.594, 5.812], [1.924, 8.873, 7.157], [10.399, 10.056, 9.904], [1.503, 7.859, 2.541], [4.134, 7.821, 5.984], [5.354, 9.57, 4.441], [6.207, 3.731, 9.697], [3.209, 2.58, 4.029], [4.932, 5.088, 8.037], [3.616, 4.223, 10.087], [2.086, 5.83, 0.733], [2.575, 6.273, 7.623], [5.958, 0.7, 8.258], [3.983, 2.52, 8.36], [6.226, 1.404, 5.702], [4.637, 3.134, 6.167], [0.943, 1.165, 5.161], [8.052, 10.022, 3.582], [7.718, 10.027, 0.854], [0.683, 5.063, 9.068], [8.617, 5.186, 8.291], [10.197, 3.423, 2.853], [2.737, 9.96, 3.795], [7.727, 7.476, 6.547], [7.198, 9.036, 8.897], [10.499, 6.087, 6.607], [9.475, 0.362, 6.819], [3.994, 7.795, 3.188], [5.307, 4.29, 3.891], [3.396, 0.278, 6.797], [10.124, 2.668, 8.064], [1.388, 1.043, 2.372], [6.637, 6.357, 9.27], [6.684, 5.089, 6.219], [6.142, 1.29, 2.982], [1.608, 3.233, 1.155], [10.329, 6.022, 1.482], [5.065, 5.549, 1.166], [0.98, 7.783, 9.622], [9.131, 7.601, 10.084], [10.384, 2.028, 10.601], [9.664, 8.49, 7.881], [2.893, 9.836, 9.248], [3.285, 5.008, 5.465], [1.118, 0.686, 7.995], [7.007, 3.636, 1.872], [8.354, 5.788, 4.392], [4.554, 2.938, 1.435], [10.016, 8.265, 5.109], [3.767, 6.947, 9.793], [7.305, 2.903, 7.23], [8.262, 0.844, 9.061], [7.49, 6.51, 1.803], [7.923, 3.176, 4.457], [0.151, 5.789, 4.023], [2.816, 4.947, 2.971], [6.237, 1.536, 0.283]], "Si": [[0.178, 6.88, 5.258], [3.652, 4.137, 4.154], [2.821, 8.819, 2.655], [8.765, 10.122, 2.11], [4.849, 8.035, 4.545], [10.308, 8.561, 9.392], [7.276, 6.391, 5.416], [6.058, 2.302, 1.729], [2.639, 7.527, 6.562], [3.666, 10.202, 10.611], [2.318, 10.293, 7.823]], "Ti": [[6.856, 4.485, 8.214], [1.209, 6.122, 2.392], [2.21, 1.005, 3.909], [4.958, 5.714, 9.93], [0.07, 2.112, 1.696], [6.795, 10.516, 10.098], [7.668, 1.005, 7.283], [7.842, 7.487, 8.512], [6.446, 3.361, 5.377], [9.076, 9.314, 6.281], [6.31, 5.242, 2.366], [1.946, 6.295, 9.579], [4.661, 2.515, 10.085], [9.516, 4.221, 4.287], [9.043, 7.191, 1.237], [3.465, 4.337, 7.154], [10.156, 1.07, 9.183], [6.61, 0.079, 4.345], [3.026, 4.157, 1.182], [10.264, 4.63, 7.731], [0.611, 2.147, 6.658], [4.735, 1.445, 7.094]]}}, "run_times": ["melt and quench on the learned potential PET-MAD-S 1.6 (with VASP's single points, to correct its pressure), 6 runs (99 to 102 atoms): 4,310 to 8,334 s each on 4 vCPUs (AMD EPYC, Intel Xeon).", "r²SCAN+rVV10 relaxation in VASP, 6 runs (99 to 102 atoms): 550 to 2,459 s each on 16 vCPUs (AMD EPYC, Intel Xeon).", "r²SCAN response to a field in VASP, 4 runs (99 to 102 atoms): 1,164 to 1,496 s each on 16 vCPUs (AMD EPYC, Intel Xeon).", "r²SCAN+rVV10 force constants in VASP, 4 runs (99 to 102 atoms): 617 to 1,481 s each on 16 vCPUs (AMD EPYC, Intel Xeon).", "r²SCAN+rVV10 elastic constants in VASP, 6 runs (99 to 102 atoms): 1,098 to 2,110 s each on 16 vCPUs (AMD EPYC, Intel Xeon).", "HSE06 levels in VASP, 4 runs (99 to 102 atoms): 168 to 267 s each on 16 vCPUs (AMD EPYC, Intel Xeon).", "r²SCAN optical spectrum in VASP, 4 runs (99 to 102 atoms): 563 to 985 s each on 16 vCPUs (AMD EPYC, Intel Xeon)."]}